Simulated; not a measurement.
{"formula": "RbTlAsS3", "space_group": "C2/m", "property": "orbital make-up of the electronic states", "method": {"name": "r²SCAN+rVV10, with Löwdin's projections of the states", "program": "our DFT code", "known_error": "In our tests on 61 crystals, our DFT code and VASP agreed within 0.05 eV on a centre and 1 point on a share nine times in ten, but another choice of orbitals often changes a share by 10 to 60% of itself, and typically moves a centre by 0.1 eV, or by 0.3 for an early metal's d and 0.7 for a metal's p."}, "notes": ["Our DFT code projects the states on free atoms' orbitals, made orthogonal by Löwdin's method, and our own script averages over energy, so counts and shares are approximate.", "A shell's centre is the mean energy of the middle 80% of its filled states, over all its element's atoms, and its marks are the means around their 10% and 90% points. Its count includes its share of the bonds, so a formally empty shell has one too.", "Energies are from the valence-band top, and states are counted down to −17 eV. A shell may have gaps between its marks, so its centre is a mean and needn't be a level. Weight in a distant band can pull a mark far out, and the centre too.", "The shares of the highest filled and the lowest empty state are means over any states that are degenerate with them. Those within 0.3 eV can differ, since a flatter band nearby can outweigh that state.", "The rest of the states lies in shells that aren't named, such as most elements' outer s, or in no orbital, as between the atoms. Most metals' empty p shells aren't projected on, so their neighbours' counts and shares take in part of that weight.", "These states are calculated without spin–orbit coupling, which would split Rb 4p and Tl 6p.", "The remaining notes are on the crystal's structure and ground state.", "The gap in r²SCAN+rVV10 is typically 20 to 30% too narrow, by our tests."], "caution": "The crystal's structure or ground state is in some doubt; see the notes after the results.", "structure": {"cell": {"a": 11.34, "b": 7.975, "c": 8.293, "beta": 109.26}, "sites": [["Rb", "4i", 0.1325, 0, 0.4056], ["Tl", "4g", 0, 0.2334, 0], ["As", "4i", 0.4523, 0, 0.34], ["S", "4i", 0.3878, 0, 0.7499], ["S", "8j", 0.155, 0.2749, 0.7314]], "relaxed_in": "r²SCAN+rVV10", "starting_structure": "a calculated one from the Alexandria database"}, "values": {"filled_shells": {"Rb 4p": {"electrons_per_atom": 6.0, "centre_eV": -10.35, "lower_mark_eV": -10.6, "upper_mark_eV": -10.2}, "Tl 6s": {"electrons_per_atom": 1.9, "centre_eV": -4.12, "lower_mark_eV": -5.4, "upper_mark_eV": -0.5}, "Tl 6p": {"electrons_per_atom": 1.0, "centre_eV": null, "lower_mark_eV": null, "upper_mark_eV": -0.7}, "As 4s": {"electrons_per_atom": 1.4, "centre_eV": -12.34, "lower_mark_eV": -15.3, "upper_mark_eV": -6.9}, "As 4p": {"electrons_per_atom": 2.8, "centre_eV": null, "lower_mark_eV": null, "upper_mark_eV": -2.6}, "S 3p": {"electrons_per_atom": 4.7, "centre_eV": -1.82, "lower_mark_eV": -5.2, "upper_mark_eV": -0.4}}, "shares_within_0.3_eV_of_the_valence_band_top_percent": {"S 3p": 75, "Tl 6s": 16, "Tl 6p": 3, "As 4p": 3, "As 4s": 1, "the rest": 3}, "shares_within_0.3_eV_of_the_conduction_band_bottom_percent": {"S 3p": 57, "As 4s": 28, "Tl 6p": 4, "As 4p": 3, "the rest": 8}, "shares_of_the_highest_filled_state_percent": {"S 3p": 74, "Tl 6s": 16, "As 4p": 3, "Tl 6p": 2, "As 4s": 2, "the rest": 3}, "shares_of_the_lowest_empty_state_percent": {"S 3p": 56, "As 4s": 28, "Tl 6p": 6, "As 4p": 3, "the rest": 8}}, "ground_state": {"method": "r²SCAN+rVV10", "program": "our DFT code", "energy_above_hull_meV_per_atom": 62, "magnetic_order": "none"}, "notes_on_the_results": {"notes": ["Part of Tl 6p lies far down, among the s bands, which pull its lower mark down to −12.8 eV, and can pull its centre too, which comes out at −3.48 eV, so neither is given as a value.", "Part of As 4p lies far down, among the s bands, which pull its lower mark down to −12.4 eV, and can pull its centre too, which comes out at −6.06 eV, so neither is given as a value.", "The highest energy at which Rb 4p holds most of the states is −10.14 eV, and the next band begins 0.65 eV above that.", "The remaining notes are on the crystal's structure and ground state.", "The crystal's relaxation moved far from the starting structure."]}, "run_times": {"this_property": ["Our DFT code, r²SCAN+rVV10 single point with density of states (12 atoms, 4×4×4 k-mesh, 567-point k-mesh for the density of states): 43 s on 16 vCPUs (Intel Xeon)."]}}